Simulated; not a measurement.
{"formula": "Sr3PtIn3", "space_group": "C2/m", "property": "Bader charges", "method": {"name": "r²SCAN, with Bader's analysis of the density", "program": "our DFT code", "known_error": "In our tests on over 100 crystals, our DFT code's and VASP's mean charges of an element differed by 0.01 e in the median, and by about 0.3 e at most, in perchlorates, where our DFT code's match a calculation with all the electrons."}, "notes": ["Sites are numbered by element in the order of the structure's list, and are given only where an element's atoms differ by 0.05 e or more.", "A Bader charge is not an oxidation state: in a salt it's usually smaller, and in an alloy it also counts how the atoms share the space.", "Our own script averages the atoms' charges, and gives any maximum of the density on a bond between two like atoms of a non-metal or metalloid to those atoms.", "Electrons between the atoms, as in an electride, count as an atom's unless the density has a maximum there.", "The values leave out spin–orbit coupling."], "values": {"mean_charges_e": {"Sr": 1.33, "Pt": -1.61, "In": -0.79}, "charges_of_unlike_sites_e": {"In1": -0.08, "In2": -1.28, "In3": -1.0}, "mean_basin_volumes_Å3": {"Sr": 22.2, "Pt": 33.2, "In": 39.1}}, "structure": {"cell": {"a": 12.363, "b": 4.357, "c": 16.871, "beta": 106.94}, "sites": [["Sr", "4i", 0.0149, 0, 0.3885], ["Sr", "4i", 0.1151, 0, 0.9215], ["Sr", "4i", 0.2407, 0, 0.2426], ["Pt", "4i", 0.2894, 0, 0.6224], ["In", "4i", 0.3219, 0, 0.4611], ["In", "4i", 0.3947, 0, 0.9207], ["In", "4i", 0.475, 0, 0.7645]], "relaxed_in": "r²SCAN", "starting_structure": "a calculated one from the Alexandria database"}, "ground_state": {"method": "r²SCAN", "program": "our DFT code", "energy_above_hull_meV_per_atom": 33, "magnetic_order": "none"}, "run_times": {"this_property": ["Our DFT code, r²SCAN single point with Bader charges (14 atoms, 225 k-points): 24 s on 16 vCPUs (AMD EPYC)."]}}